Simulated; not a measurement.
{"formula": "Am2CrGa6", "space_group": "Fm-3m", "property": "Bader charges", "method": {"name": "r²SCAN, with Bader's analysis of the density", "program": "our DFT code", "known_error": "In our tests on over 100 crystals, our DFT code's and VASP's mean charges of an element differed by 0.01 e in the median, and by about 0.3 e at most, in perchlorates, where our DFT code's match a calculation with all the electrons."}, "notes": ["A Bader charge is not an oxidation state: in a salt it's usually smaller, and in an alloy it also counts how the atoms share the space.", "Our own script averages the atoms' charges, and gives any maximum of the density on a bond between two like atoms of a non-metal or metalloid to those atoms.", "Electrons between the atoms, as in an electride, count as an atom's unless the density has a maximum there.", "The values leave out spin–orbit coupling.", "The remaining notes are on the crystal's structure and ground state.", "Nearly all the compounds of Am from which the hull is built are copies of like elements' compounds, so a missing competing phase is likelier than usual.", "r²SCAN puts the magnetic metals Cr, Fe and Co too low in energy beside many of their compounds, so one that has been made can seem unstable, most of all where that element is among its competing phases.", "A partly filled 5f shell has several states in r²SCAN, and a calculation can end in one that is up to 0.1 eV per atom above the lowest, with another gap and another ranking of the magnetic orders. In our tests, r²SCAN's volumes for metals with moments on americium ran from 4 to 15% too large. In our tests against measurement, r²SCAN bound trivalent americium too weakly, by about 0.8 eV for each Am atom, and tetravalent by 0.4. So it can make americium divalent where it really isn't.", "The ground state's moments on americium are the spins alone, without the orbital moments that spin–orbit coupling brings. In trivalent americium, the usual kind, the orbital moment cancels the spin, so americium may really have no moment.", "DFT can miss strong correlation in the 5f bands of americium, so the real states at the Fermi level may be quite different.", "r²SCAN can give a metal moments that are too large, or that the real one lacks, and can choose the wrong order."], "structure": {"cell": {"a": 8.907}, "sites": [["Am", "8c", 0.25, 0.25, 0.25], ["Cr", "4a", 0, 0, 0], ["Ga", "24e", 0.2887, 0, 0]], "relaxed_in": "r²SCAN", "starting_structure": "a calculated one, made by putting other elements into a structure from the Materials Project or the Crystallography Open Database, with its cell estimated from like compounds, by learned potentials and a fit to DFT's volumes"}, "values": {"mean_charges_e": {"Am": 1.19, "Cr": 0.53, "Ga": -0.49}, "mean_basin_volumes_Å3": {"Am": 21.9, "Cr": 14.3, "Ga": 19.8}}, "ground_state": {"method": "r²SCAN", "program": "our DFT code", "energy_above_hull_meV_per_atom": 9, "magnetic_order": "ferrimagnetic"}, "notes_on_the_results": {"notes": ["The remaining notes are on the crystal's structure and ground state.", "Spin–orbit coupling takes the ground state's density of states at the Fermi level from 0.42 to 0.51 per eV per atom."]}, "run_times": {"this_property": ["Our DFT code, r²SCAN single point with Bader charges (9 atoms, 8×8×8 k-mesh, spin-polarised): 25 s on 4 vCPUs (AMD EPYC)."]}}